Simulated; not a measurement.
{"formula": "Tl2VCl5F", "space_group": "I4mm", "property": "electric field gradients and quadrupole couplings", "method": {"name": "r²SCAN+U+rVV10 (U = 1 eV on V)", "program": "dft", "known_error": "In our tests on 74 crystals, none a known magnet or with a U, 83 quadrupole couplings lay typically 10% from the measured ones, but small ones can be far off, and in four salts with nearly degenerate d orbitals Fe's Mössbauer splittings were mostly 1.6 to 3 times too large."}, "notes": ["The gradients are for atoms at rest. Vzz is the tensor's principal value of largest size. A coupling is the size of eQVzz/h, for the isotope's tabulated quadrupole moment Q (Stone, IAEA, INDC(NDS)-0833, 2021). A site's number counts its element's sites in the structure's order.", "Spin–orbit coupling is left out, which can move the gradients at and beside Tl. In our tests it moved some heavy elements' by next to nothing, and Bi's in Bi₂Se₃ by over half.", "We haven't compared a gradient at Tl with measurement, so the known error doesn't cover it.", "The gradients are those of the magnetic state, whose order, uneven filling of the orbitals or slight distortion can give a site a gradient or an asymmetry that the structure's symmetry forbids. Where it makes a site's atoms differ, the largest is given. An NQR line leaves out the hyperfine field of that order, which would split it.", "The remaining notes are on the crystal's structure and ground state.", "In our tests on five chlorides and bromides, the gap in r²SCAN with a U was up to 1.5 eV too narrow. We have tested no fluoride, whose gap may be several eV too narrow.", "r²SCAN+U+rVV10 can choose the wrong magnetic order, or give one to a crystal that really has none.", "A U can give moments to a compound with one d electron that really has none, as it does the metal SrVO₃, and VO₂, whose ions really pair."], "caution": "Some of these results are doubtful; see the notes after them.", "structure": {"cell": {"a": 6.993, "c": 8.933}, "sites": [["Tl", "4b", 0, 0.5, 0], ["V", "2a", 0, 0, 0.2469], ["Cl", "2a", 0, 0, 0.5001], ["Cl", "8c", 0.2373, 0.2373, 0.2491], ["F", "2a", 0, 0, 0.0491]], "relaxed_in": "r²SCAN+U+rVV10 (U = 1 eV on V)", "starting_structure": "a calculated one from the Alexandria database"}, "values": {"sites": {"Tl": {"Vzz_1e21_V_per_m2": 3.4, "asymmetry": 0.92}, "V": {"Vzz_1e21_V_per_m2": 3.33, "asymmetry": 0.0, "isotope": "51V", "quadrupole_coupling_size_MHz": 4.19, "highest_NQR_line_MHz": 0.898}, "Cl1": {"Vzz_1e21_V_per_m2": 6.93, "asymmetry": 0.0, "Vzz_axis": "along c (towards a neighbouring V)", "isotope": "35Cl", "quadrupole_coupling_size_MHz": 13.7, "highest_NQR_line_MHz": 6.85}, "Cl2": {"Vzz_1e21_V_per_m2": 9.1, "asymmetry": 0.23, "Vzz_axis": "at right angles to c (towards a neighbouring V)", "isotope": "35Cl", "quadrupole_coupling_size_MHz": 18.0, "highest_NQR_line_MHz": 9.07}, "F": {"Vzz_1e21_V_per_m2": 4.51, "asymmetry": 0.0}}}, "ground_state": {"method": "r²SCAN+U+rVV10", "program": "dft", "energy_above_hull_meV_per_atom": 18, "magnetic_order": "antiferromagnetic", "kind_of_order_is_decided_in_this_method": false}, "notes_on_the_results": {"notes": ["By Löwdin's projections, Cl1's p orbital along the axis of Vzz holds 1.71 electrons, and the two across it 1.82 each on average; Cl2's p orbital along the axis of Vzz holds 1.71 electrons, and the two across it 1.84 each on average. These counts move charge from anions to cations, so they compare only between sites with like neighbours, and to about 0.03 electron. In our tests an imbalance of under 0.2 electron followed the gradient poorly.", "Where the asymmetry is near 1, Vzz's sign and axis say little.", "The remaining notes are on the crystal's structure and ground state.", "The magnetic order is undecided, since the lowest states are too close to rank with confidence.", "The gap depends on the order: in r²SCAN+U+rVV10 and on the same k-points, another state, with a net moment of 1.0 μB per formula unit, has a gap that is 0.24 eV narrower.", "The electrons with a U may settle in several states, and this is the lowest that a search found in this cell."]}, "run_times": {"this_property": ["r²SCAN+U+rVV10 single point with electric field gradients (18 atoms, 96 k-points, spin-polarised): 2.9 min on 16 vCPUs (Intel Xeon).", "r²SCAN+U+rVV10 single point (18 atoms, 96 k-points, spin-polarised): 82 s on 16 vCPUs (Intel Xeon).", "Together these used 68 vCPU-minutes."]}}